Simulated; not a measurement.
{"formula": "In7AlSb8", "space_group": "F-43m", "property": "phonon-limited carrier mobility", "of": {"carriers": "holes"}, "method": {"name": "An attempt at the Boltzmann equation with all phonons and electron–phonon matrix elements in PBEsol at the structure given", "program": "ABINIT 10.8.3"}, "notes": ["The remaining notes are on the crystal's structure and ground state.", "The ground state's two gaps alone don't show whether spin–orbit coupling has inverted the bands.", "With spin–orbit coupling a gap in r²SCAN+rVV10 is usually too narrow, unless the bands are inverted, so it needn't be nearer the real one than the gap without."], "caution": "Some of these results are doubtful; see the notes after them.", "values": {"drift_mobility_300K_cm2_per_V_s": null}, "structure": {"cell": {"a": 12.947}, "sites": [["In", "4a", 0, 0, 0], ["In", "24g", 0.0008, 0.25, 0.25], ["Al", "4b", 0.5, 0.5, 0.5], ["Sb", "16e", 0.3792, 0.3792, 0.3792], ["Sb", "16e", 0.875, 0.875, 0.875]], "relaxed_in": "r²SCAN+rVV10", "starting_structure": "an ordered model of a disordered alloy, made by putting other elements into a structure from the Materials Project or the Crystallography Open Database and relaxing it with the learned potential PET-OMat"}, "ground_state": {"method": "r²SCAN+rVV10", "program": "our DFT code", "energy_above_hull_meV_per_atom": 5, "magnetic_order": "none"}, "notes_on_the_results": {"notes": ["No value is given, since we calculate the scattering in PBEsol, in which this crystal's valence and conduction bands overlap or lie under 0.1 eV apart, or else meet once spin–orbit coupling is added.", "The remaining notes are on the crystal's structure and ground state.", "In r²SCAN+rVV10, a gap as narrow as this crystal's is often half the real one, or less."], "on_the_method": {"known_error": "It leaves out defects, dopants, polarons and two-phonon scattering, and our tests, in which ten mobilities came out 0.7 to 3.2 times those measured, had no run that failed a check, as this one did."}}, "run_times": {"this_property": ["ABINIT, PBEsol search for band valleys with its ground state (16 atoms): 13 min on 32 vCPUs (Intel Xeon)."]}}